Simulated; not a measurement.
{"formula": "Ba3Rh2Bi4", "space_group": "C2/m", "property": "electric field gradients and quadrupole couplings", "method": {"name": "r²SCAN+rVV10", "program": "dft", "known_error": "In our tests on 74 crystals, 83 quadrupole couplings of various elements lay typically 10% from the measured ones, and within 25% four times in five, though small ones can be far off."}, "notes": ["The gradients are for atoms at rest. Vzz is the tensor's principal value of largest size. A coupling is the size of eQVzz/h, for the isotope's tabulated quadrupole moment Q (Stone, IAEA, INDC(NDS)-0833, 2021, and for Bi arXiv:2503.19488). A site's number counts its element's sites in the structure's order. The gradients are calculated with harder PAW data than usual, which can change the gradients at elements other than Bi by about a tenth.", "Spin–orbit coupling is left out, which can move the gradients at and beside Bi. In our tests it moved some heavy elements' by next to nothing, and Bi's in Bi₂Se₃ by over half."], "caution": "Some of these results are doubtful; see the notes after them.", "values": {"sites": {"Ba1": {"Vzz_1e21_V_per_m2": 6.25, "asymmetry": 0.47, "isotope": "137Ba", "quadrupole_coupling_size_MHz": 35.7, "highest_NQR_line_MHz": 18.5}, "Ba2": {"Vzz_1e21_V_per_m2": 5.69, "asymmetry": 0.16, "isotope": "137Ba", "quadrupole_coupling_size_MHz": 32.5, "highest_NQR_line_MHz": 16.3}, "Rh": {"Vzz_1e21_V_per_m2": 3.17, "asymmetry": 0.22}, "Bi1": {"Vzz_1e21_V_per_m2": 32.4, "asymmetry": 0.21, "Vzz_axis": "at 78° to its shortest bond (to Rh)", "isotope": "209Bi", "quadrupole_coupling_size_MHz": 331, "highest_NQR_line_MHz": 55.0}, "Bi2": {"Vzz_1e21_V_per_m2": -78.3, "asymmetry": 0.39, "Vzz_axis": "at 69° to its shortest bond (to Rh)", "isotope": "209Bi", "quadrupole_coupling_size_MHz": 799, "highest_NQR_line_MHz": 132}}}, "structure": {"cell": {"a": 12.662, "b": 4.85, "c": 9.516, "beta": 105.25}, "sites": [["Ba", "2a", 0, 0, 0], ["Ba", "4i", 0.3865, 0, 0.312], ["Rh", "4i", 0.2937, 0, 0.6062], ["Bi", "4i", 0.1105, 0, 0.3874], ["Bi", "4i", 0.2875, 0, 0.9017]], "relaxed_in": "r²SCAN+rVV10", "starting_structure": "a calculated one from the Alexandria database"}, "ground_state": {"method": "r²SCAN+rVV10", "program": "dft", "energy_above_hull_meV_per_atom": 54, "magnetic_order": "none"}, "notes_on_the_results": {"notes": ["By Löwdin's projections, Bi1's p orbital along the axis of Vzz holds 1.10 electrons, and the two across it 1.17 each on average; Bi2's p orbital along the axis of Vzz holds 1.37 electrons, and the two across it 1.03 each on average. These counts move charge from anions to cations, so they compare only between sites with like neighbours, and to about 0.03 electron. In our tests such counts followed large changes of a gradient, but not always those of about 10%.", "At Ba1, Ba2 and Rh, a coarser mesh of k-points may change the gradient by up to a quarter, or by 0.04 × 10²¹ V/m² where it is small."]}, "run_times": {"this_property": ["r²SCAN+rVV10 single point with electric field gradients, 2 runs (9 atoms, 800 eV cutoff): 95 s (768 k-points) and 2.5 min (1,600 k-points) on 16 vCPUs.", "r²SCAN+rVV10 single point (9 atoms, 384 k-points): 23 s on 16 vCPUs (AMD EPYC).", "Together these used 72 vCPU-minutes."]}}